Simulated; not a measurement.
{"formula": "Bi(AsF6)F2", "space_group": "P2_1/m", "property": "relaxed structure and formation energy", "method": {"name": "r²SCAN+rVV10", "program": "dft", "known_error": "On crystals of molecules or chains in our tests, it missed measured formation enthalpies by 0.07 eV per atom and volumes by 3% on average; but in 131 F-rich crystals, r²SCAN+rVV10, mostly without a U, made every volume smaller than the measured one, by 6% on average. Its competing phases and elements may have used one too. Put on one zero, their energies agreed within 0.13 meV per atom in nine of ten, but about one magnetic run in fifty ended in another state."}, "notes": ["The values with spin–orbit coupling rest on a further run, with no atom moved. All the others leave it out. In our tests on four compounds of Pb, formation energies lay 0.12 eV per atom below measured enthalpies on average without the coupling, and 0.03 below with it.", "The hull is built from a list of measured and predicted phases of these elements, in the same method. Most of those were relaxed by a learned potential and then loosely by DFT, which in a few left the potential's cell as it was.", "Without spin–orbit coupling, which lowers free atoms of Tl, Pb, Bi and Po, the cohesive energy is too high.", "A label such as F1 counts that element's sites, in the structure's order.", "The formation energy is relative to rhombohedral Bi, grey As and F₂ molecules.", "Our list of phases has no other structure of this formula, so none was compared.", "Without spin–orbit coupling, the gap in r²SCAN+rVV10 of a compound of Pb, Bi or Po can be far wider than the real one, as it is in PbTe and Bi₂Te₃.", "With spin–orbit coupling a gap in r²SCAN+rVV10 is usually too narrow, so it needn't be nearer the real one than the gap without."], "values": {"formation_energy_eV_per_atom": -2.443, "energy_above_hull_meV_per_atom": 0, "cohesive_energy_eV_per_atom": 3.71, "band_gap_eV": 5.16, "gap_is_direct": false, "least_direct_gap_eV": 5.27, "density_g_per_cm3": 5.33, "volume_Å3_per_atom": 13.59, "magnetic_order": "none", "formation_energy_with_spin_orbit_eV_per_atom": -2.384, "band_gap_with_spin_orbit_eV": 4.74, "least_direct_gap_with_spin_orbit_eV": 4.84, "dimensions_of_bonding": 1, "is_polar": false, "nearest_neighbours_Å": {"As–F": 1.69, "Bi–F": 2.22}, "neighbours": {"Bi": "8 F at 2.22 to 2.73 Å [1 more F at 2.99 Å]", "As": "6 F (1 at 1.69, 2 at 1.73 and 3 at 1.76 Å) [AsF₆ octahedron]", "F1 and F4": "1 As at 1.69 to 1.76 Å", "F2, F3 and F6": "1 As at 1.73 to 1.76 Å and 1 Bi at 2.49 to 2.73 Å (As–F–Bi 120 to 168°)", "F5": "2 Bi at 2.22 and 2.23 Å (112° apart)"}, "shortest_distances_of_other_pairs_Å": {"Bi–Bi": 3.69}, "lowest_mixture_of_other_formulas": [{"formula": "AsF5", "space_group": "P6_3/mmc", "share_of_atoms": 0.6, "formation_energy_eV_per_atom": -2.247, "structure_is_from": "the Materials Project"}, {"formula": "BiF3", "space_group": "Pnma", "share_of_atoms": 0.4, "formation_energy_eV_per_atom": -2.671, "structure_is_from": "the Materials Project"}], "energy_above_that_mixture_meV_per_atom": -26}, "structure": {"cell": {"a": 6.551, "b": 6.007, "c": 7.313, "beta": 109.21}, "sites": [["Bi", "2e", 0.0886, 0.25, 0.4008], ["As", "2e", 0.6837, 0.25, 0.8147], ["F", "2e", 0.4809, 0.25, 0.91], ["F", "2e", 0.5051, 0.25, 0.575], ["F", "2e", 0.8786, 0.25, 0.048], ["F", "2e", 0.9002, 0.25, 0.7224], ["F", "4f", 0.1824, 0.5163, 0.626], ["F", "4f", 0.3067, 0.0383, 0.1907]], "relaxed_in": "r²SCAN+rVV10", "before_relaxation": {"source": "a guess, made by putting other elements into another crystal's structure, and relaxing or resizing it with learned potentials", "space_group": "P2_1/m", "cell": {"a": 6.427, "b": 6.223, "c": 7.236, "beta": 107.67}, "sites": [["Bi", "2e", 0.0869, 0.25, 0.4081], ["As", "2e", 0.6915, 0.25, 0.8153], ["F", "2e", 0.4808, 0.25, 0.9105], ["F", "2e", 0.515, 0.25, 0.5766], ["F", "2e", 0.8817, 0.25, 0.0489], ["F", "2e", 0.915, 0.25, 0.723], ["F", "4f", 0.1866, 0.5206, 0.6243], ["F", "4f", 0.2988, 0.0298, 0.1906]]}}, "notes_on_the_results": {"notes": ["DFT reaches this structure both by itself and after a learned potential has taken the relaxation's first steps. No distortion of lower symmetry was looked for, except any that an order of spins or orbitals brings, so the crystal may be unstable against one.", "Through its 8 F, Bi shares edges with 2 Bi, and corners with 4 As. Through its 6 F, As shares corners with 4 Bi.", "The strongest bonds, judged by their lengths, form chains, and the shortest contact between those is Bi–F at 2.60 Å.", "The relaxed crystal is itself among the listed phases, one built by analogy with a form of SbAsF₈.", "No moments survive from a start with parallel spins.", "The band gap is indirect, from Γ to the zone-boundary point k = (0, 0, 0.5). The least direct gap lies at the zone-boundary point k = (0, 0, 0.5). Here k is in the reciprocal axes of the conventional cell."]}, "run_times": {"relaxation_and_ground_state": ["The learned potential PET-MAD, first guess at the structure, which DFT may not use (20 atoms): 14 s on 4 vCPUs (AMD EPYC).", "r²SCAN+rVV10 single point, 2 runs (20 atoms, 36 k-points, spin-polarised): 6 to 9 s each on 16 vCPUs (AMD EPYC).", "r²SCAN+rVV10 single point (20 atoms, 24 k-points): 13 s on 4 vCPUs (AMD EPYC).", "r²SCAN+rVV10 relaxation, 5 runs (20 atoms): from 10 s (36 k-points, 2 steps) to 17 s (36 k-points, 13 steps) on 16 vCPUs (AMD EPYC), summing to 61 s.", "r²SCAN+rVV10 single point with band energies, 2 runs (20 atoms, 36 k-points): 6 s (bands at 21 k-points) and 13 s (bands at 100 k-points) on 16 vCPUs (AMD EPYC).", "r²SCAN+rVV10+SOC single point with band energies, 2 runs (20 atoms, 24 k-points): 14 s (with a search for the band edges over many further k-points) and 17 s (bands at 13 k-points) on 16 vCPUs (AMD EPYC).", "Together these used 35 vCPU-minutes."]}}